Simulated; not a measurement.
{"formula": "Sr2CdZnO2Se2", "space_group": "P3m1", "property": "vacancy", "of": {"defect": "O vacancy", "site": ["O", "1c", "2/3", "1/3", 0.5362], "charge": 0}, "method": {"name": "r²SCAN supercell, relaxed in a fixed cell", "program": "dft", "known_error": "In 25 pure metals the vacancy's energy was 0.3 eV from the measured one on average and up to 1.1 eV off, and O's in twelve oxides 0.8 eV and up to 1.9; no alloy or metallic compound was checked, and of magnetic compounds only two oxides, whose O vacancies were 0.3 and 0.9 eV too high."}, "notes": ["It is in a supercell of 72 atoms that repeats every 12.2 Å.", "In the compound the chemical potential of O is at most its element's, and wherever it is lower, the vacancy costs less by as much.", "Only the neutral defect was calculated, though in a crystal with a gap a charged one may cost less.", "An element's sites are numbered in the order in which the structure lists them.", "The remaining notes are on the crystal's structure and ground state.", "The gap of an oxide of Zn, Cd, In or tetravalent Sn in r²SCAN is often half the real one."], "structure": {"cell": {"a": 4.071, "c": 12.198}, "sites": [["Sr", "1a", 0, 0, 0], ["Sr", "1b", "1/3", "2/3", 0.479], ["Cd", "1c", "2/3", "1/3", 0.7105], ["Zn", "1c", "2/3", "1/3", 0.21], ["O", "1c", "2/3", "1/3", 0.0558], ["O", "1c", "2/3", "1/3", 0.5362], ["Se", "1a", 0, 0, 0.2856], ["Se", "1b", "1/3", "2/3", 0.8091]], "relaxed_in": "r²SCAN", "starting_structure": "a calculated one from the Open Quantum Materials Database"}, "values": {"formation_energy_with_its_atom_put_in_its_element_eV": 4.05, "the_same_with_no_atom_moved_eV": 4.68, "element_as": "O₂ molecules", "change_of_net_moment_muB": 0.0}, "ground_state": {"method": "r²SCAN", "program": "dft", "energy_above_hull_meV_per_atom": 13, "magnetic_order": "none"}, "notes_on_the_results": {"notes": ["Of the sites that DFT relaxed, the cheapest is O2.", "Relaxing moves the nearest atoms: 1 Cd by 0.53 Å inwards; 3 Sr by 0.18 Å outwards.", "The crystal's gap in r²SCAN is 2.12 eV, and the vacancy leaves 2.0 electrons in it, about 0.6 eV above the valence band.", "A learned potential (PET-OMat) gave DFT its first guesses, and found no other low minimum by pushing the atoms around this vacancy. From the undistorted crystal, DFT reached the same energy. Also relaxed: O1, 0.62 eV higher (its largest move is Zn's 0.49 Å and its highest filled level lies about 0.7 eV above the valence band)."]}, "run_times": {"this_property": ["The learned potential PET-OMat, relaxations of a supercell with a vacancy (71 atoms, 2 defect positions): 32 s on 16 vCPUs (AMD EPYC).", "r²SCAN relaxation in a fixed cell, 5 runs (4 k-points): from 22 s to 47 s (both of those: 71 atoms, 6 steps) on 16 vCPUs (Intel Xeon), summing to 2.6 min.", "r²SCAN single point, 9 runs (71 atoms): from 25 s to 48 s (both of those: 4 k-points, spin-polarised) on 16 vCPUs (Intel Xeon), summing to 5.5 min.", "r²SCAN single point, 4 runs: from 7 s (8 atoms, 36 k-points) to 55 s (71 atoms, 4 k-points) on 4 vCPUs (Intel Xeon), summing to 2.1 min.", "Together these used 2.5 vCPU-hours.", "Its runs, timed or not, include those on the perfect crystal, but not any shared ones behind its element's energy."]}}